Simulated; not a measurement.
{"formula": "Ca2Ag3Au4", "space_group": "Fmmm", "property": "orbital make-up of the electronic states", "method": {"name": "r²SCAN, with Löwdin's projections of the states", "program": "our DFT code", "known_error": "In our tests on 61 crystals, our DFT code and VASP agreed within 0.05 eV on a centre and 1 point on a share nine times in ten, but another choice of orbitals often changes a share by 10 to 60% of itself, and typically moves a centre by 0.1 eV, or by 0.3 for an early metal's d and 0.7 for a metal's p."}, "notes": ["Our DFT code projects the states on free atoms' orbitals, made orthogonal by Löwdin's method, and our own script averages over energy, so counts and shares are approximate.", "A shell's centre is the mean energy of the middle 80% of its filled states, over all its element's atoms, and its marks are the means around their 10% and 90% points. Its count includes its share of the bonds, so a formally empty shell has one too.", "Energies are from the Fermi level, and states are counted down to −12 eV. A shell may have gaps between its marks, so its centre is a mean and needn't be a level. Weight in a distant band can pull a mark far out, and the centre too.", "Densities of states are of both spins, and are converged to about 5%, except beside narrow peaks and in dips. Those at the Fermi level are averaged over about 0.1 eV, so beside a steep edge they take in its tail.", "The empty d shell of Ca is projected on for the shares, and not for the counts.", "The d shell of Ca is wide enough to take in part of the neighbours' states, so its weight at the Fermi level can be too high.", "These states are calculated without spin–orbit coupling, which would split Au 5d."], "caution": "Some of these results are doubtful; see the notes after them.", "values": {"filled_shells": {"Ag 4d": {"electrons_per_atom": 9.9, "centre_eV": -5.02, "lower_mark_eV": -6.4, "upper_mark_eV": -3.5}, "Au 5d": {"electrons_per_atom": 9.8, "centre_eV": -4.41, "lower_mark_eV": -5.8, "upper_mark_eV": -3.1}}, "states_at_the_fermi_level_per_eV_per_atom": 0.3, "mean_states_per_eV_per_atom_in_ranges_from_the_fermi_level": {"−1.5 to 0 eV": 0.26, "−0.3 to 0 eV": 0.29, "0 to 0.3 eV": 0.31, "0 to 1.5 eV": 0.39}, "shares_at_the_fermi_level_percent": {"Ca 3d": 22, "Au 5d": 7, "Ag 4d": 5, "the rest": 66}, "states_at_the_fermi_level_per_eV_per_atom_of_its_element": {"Ca 3d": 0.29, "Ag 4d": 0.046, "Au 5d": 0.046}}, "structure": {"cell": {"a": 5.478, "b": 9.441, "c": 14.139}, "sites": [["Ca", "8i", 0, 0, 0.3555], ["Ag", "4a", 0, 0, 0], ["Ag", "8e", 0.25, 0.25, 0], ["Au", "16m", 0, 0.1629, 0.171]], "relaxed_in": "r²SCAN", "starting_structure": "a calculated one from the Alexandria database"}, "ground_state": {"method": "r²SCAN", "program": "our DFT code", "energy_above_hull_meV_per_atom": 55, "magnetic_order": "none"}, "notes_on_the_results": {"notes": ["Within 1.5 eV of the Fermi level the density of states, per eV and atom and averaged over about 0.1 eV, is highest (0.47) at +1.15 eV. Within 1.5 eV of the Fermi level it is lowest (0.22) at the lower end of that range.", "The rest of the states lies in shells that aren't named, such as most elements' outer s, or in no orbital, as between the atoms. At the Fermi level it is so large that the named shells are a poor description. Most metals' empty p shells aren't projected on, so their neighbours' counts and shares take in part of that weight."]}, "run_times": {"this_property": ["Our DFT code, r²SCAN single point with density of states, 2 runs (9 atoms, 8×8×8 k-mesh, 15×15×15 k-mesh for the density of states): 40 to 43 s each on 16 vCPUs (AMD EPYC).", "Of these, the runs added for the analysis of the shells (methods run: r²SCAN) used 11 vCPU-minutes.", "Of these, the runs added for the analysis of the Fermi level (methods run: r²SCAN) used 11 vCPU-minutes.", "A calculation may also rest on runs that weren't added for it."]}}